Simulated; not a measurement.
{"formula": "NaLi3Mg4F12", "space_group": "Im-3", "property": "orbital make-up of the electronic states", "method": {"name": "r²SCAN, with Löwdin's projections of the states", "program": "our DFT code", "known_error": "In our tests on 61 crystals, our DFT code and VASP agreed within 0.05 eV on a centre and 1 point on a share nine times in ten, but another choice of orbitals often changes a share by 10 to 60% of itself, and typically moves a centre by 0.1 eV, or by 0.3 for an early metal's d and 0.7 for a metal's p."}, "notes": ["Our DFT code projects the states on free atoms' orbitals, made orthogonal by Löwdin's method, and our own script averages over energy, so counts and shares are approximate.", "A shell's centre is the mean energy of the middle 80% of its filled states, over all its element's atoms, and its marks are the means around their 10% and 90% points. Its count includes its share of the bonds, so a formally empty shell has one too.", "What a shell has below the lowest energy that is counted, as in the 2s bands of N, O and F, is left out, so its count can be short.", "Energies are from the valence-band top, and states are counted down to −12 eV. A shell may have gaps between its marks, so its centre is a mean and needn't be a level. Weight in a distant band can pull a mark far out, and the centre too.", "The shares of the highest filled and the lowest empty state are means over any states that are degenerate with them. Those within 0.3 eV can differ, since a flatter band nearby can outweigh that state.", "The remaining notes are on the crystal's structure and ground state.", "The gap of a halide in r²SCAN is typically 25 to 35% too narrow, by our tests."], "caution": "Some of these results are doubtful; see the notes after them.", "values": {"filled_shells": {"F 2p": {"electrons_per_atom": 5.8, "centre_eV": -1.22, "lower_mark_eV": -2.6, "upper_mark_eV": -0.2}}, "shares_within_0.3_eV_of_the_valence_band_top_percent": {"F 2p": 99, "the rest": 1}, "shares_within_0.3_eV_of_the_conduction_band_bottom_percent": {"F 2p": 2, "the rest": 98}, "shares_of_the_highest_filled_state_percent": {"F 2p": 100}, "shares_of_the_lowest_empty_state_percent": {"the rest": 100}}, "structure": {"cell": {"a": 7.431}, "sites": [["Na", "2a", 0, 0, 0], ["Li", "6b", 0, 0.5, 0.5], ["Mg", "8c", 0.25, 0.25, 0.25], ["F", "24g", 0, 0.1798, 0.3062]], "relaxed_in": "r²SCAN", "starting_structure": "a calculated one from the Alexandria database"}, "ground_state": {"method": "r²SCAN", "program": "our DFT code", "energy_above_hull_meV_per_atom": 32, "magnetic_order": "none"}, "notes_on_the_results": {"notes": ["The rest of the states lies in shells that aren't named, such as most elements' outer s, or in no orbital, as between the atoms. At the conduction-band bottom it is so large that the named shells are a poor description. Most metals' empty p shells aren't projected on, so their neighbours' counts and shares take in part of that weight."]}, "run_times": {"this_property": ["Our DFT code, r²SCAN single point with density of states (20 atoms, 5×5×5 k-mesh, 11×11×11 k-mesh for the density of states): 18 s on 16 vCPUs (Intel Xeon)."]}}